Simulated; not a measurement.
{"formula": "Pb2Bi2Te4S", "space_group": "P-3m1", "property": "orbital make-up of the electronic states", "method": {"name": "r²SCAN+rVV10, with Löwdin's projections of the states", "program": "our DFT code", "known_error": "In our tests on 61 crystals, our DFT code and VASP agreed within 0.05 eV on a centre and 1 point on a share nine times in ten, but another choice of orbitals often changes a share by 10 to 60% of itself, and typically moves a centre by 0.1 eV, or by 0.3 for an early metal's d and 0.7 for a metal's p."}, "notes": ["Our DFT code projects the states on free atoms' orbitals, made orthogonal by Löwdin's method, and our own script averages over energy, so counts and shares are approximate.", "A shell's centre is the mean energy of the middle 80% of its filled states, over all its element's atoms, and its marks are the means around their 10% and 90% points. Its count includes its share of the bonds, so a formally empty shell has one too.", "Energies are from the valence-band top, and states are counted down to −17 eV. A shell may have gaps between its marks, so its centre is a mean and needn't be a level. Weight in a distant band can pull a mark far out, and the centre too.", "The shares of the highest filled and the lowest empty state are means over any states that are degenerate with them. Those within 0.3 eV can differ, since a flatter band nearby can outweigh that state.", "The rest of the states lies in shells that aren't named, such as most elements' outer s, or in no orbital, as between the atoms.", "These states are calculated without spin–orbit coupling, which would split Bi 6p, Pb 6p and Te 5p, and could mix or swap the make-up of the band edges.", "The remaining notes are on the crystal's structure and ground state.", "The ground state's two gaps alone don't show whether spin–orbit coupling has inverted the bands.", "Without spin–orbit coupling, the gap in r²SCAN+rVV10 of a compound of Pb, Bi or Po can be far wider than the real one, as it is in PbTe and Bi₂Te₃.", "With spin–orbit coupling a gap in r²SCAN+rVV10 is usually too narrow, unless the bands are inverted, so it needn't be nearer the real one than the gap without."], "structure": {"cell": {"a": 4.394, "c": 17.651}, "sites": [["Pb", "2d", "1/3", "2/3", 0.0914], ["Bi", "2c", 0, 0, 0.3189], ["Te", "2d", "1/3", "2/3", 0.4154], ["Te", "2d", "1/3", "2/3", 0.797], ["S", "1a", 0, 0, 0]], "relaxed_in": "r²SCAN+rVV10", "starting_structure": "a calculated one, made by putting other elements into a structure from the Materials Project or the Crystallography Open Database and relaxing it with the learned potential PET-OMat"}, "values": {"filled_shells": {"Pb 6s": {"electrons_per_atom": 1.9, "centre_eV": -7.58, "lower_mark_eV": -10.0, "upper_mark_eV": -1.9}, "Pb 6p": {"electrons_per_atom": 1.7, "centre_eV": null, "lower_mark_eV": null, "upper_mark_eV": -1.3}, "Bi 6s": {"electrons_per_atom": 2.0, "centre_eV": -10.85, "lower_mark_eV": -12.9, "upper_mark_eV": -4.7}, "Bi 6p": {"electrons_per_atom": 2.6, "centre_eV": null, "lower_mark_eV": null, "upper_mark_eV": -1.8}, "Te 5s": {"electrons_per_atom": 1.8, "centre_eV": -10.77, "lower_mark_eV": -12.4, "upper_mark_eV": -7.5}, "Te 5p": {"electrons_per_atom": 4.4, "centre_eV": -2.24, "lower_mark_eV": -5.0, "upper_mark_eV": -0.7}, "S 3p": {"electrons_per_atom": 4.7, "centre_eV": -2.64, "lower_mark_eV": -5.4, "upper_mark_eV": -0.9}}, "shares_within_0.3_eV_of_the_valence_band_top_percent": {"Te 5p": 76, "Bi 6s": 8, "Bi 6p": 6, "Pb 6p": 3, "S 3p": 2, "Te 5s": 2, "Pb 6s": 1, "the rest": 2}, "shares_within_0.3_eV_of_the_conduction_band_bottom_percent": {"Pb 6p": 35, "Bi 6p": 32, "Te 5p": 13, "Te 5s": 11, "S 3p": 1, "the rest": 8}, "shares_of_the_highest_filled_state_percent": {"Te 5p": 78, "Bi 6s": 10, "Pb 6s": 3, "S 3p": 3, "Bi 6p": 2, "Te 5s": 1, "Pb 6p": 1, "the rest": 3}, "shares_of_the_lowest_empty_state_percent": {"Bi 6p": 36, "Pb 6p": 36, "Te 5s": 18, "Te 5p": 2, "the rest": 8}}, "ground_state": {"method": "r²SCAN+rVV10", "program": "our DFT code", "energy_above_hull_meV_per_atom": 10, "magnetic_order": "none"}, "notes_on_the_results": {"notes": ["Part of Pb 6p lies far down, among the s bands, which pull its lower mark down to −11.7 eV, and can pull its centre too, which comes out at −3.88 eV, so neither is given as a value.", "Part of Bi 6p lies far down, among the s bands, which pull its lower mark down to −9.0 eV, and can pull its centre too, which comes out at −3.60 eV, so neither is given as a value."]}, "run_times": {"this_property": ["Our DFT code, r²SCAN+rVV10 single point with density of states (9 atoms, 192 k-points, 900-point k-mesh for the density of states): 26 s on 16 vCPUs (Intel Xeon)."]}}